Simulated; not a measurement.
{"formula": "Sc2FeAl4Si2", "space_group": "I4/mmm", "property": "altermagnetism and spin splitting", "method": {"name": "r²SCAN", "program": "dft", "known_error": "Its classing of a given order agreed with a second analysis for all 137 antiferromagnets in our tests, so it is as sure as the calculated order and structure."}, "notes": ["In the calculated order, spins are opposed in all of the Fe–Fe pairs at 3.99 Å and in none at 5.64 Å. The real crystal's pattern can be another.", "The remaining notes are on the crystal's structure and ground state.", "r²SCAN puts the magnetic metals Cr, Fe and Co too low in energy beside many of their compounds, so one that has been made can seem unstable, most of all where that element is among its competing phases.", "r²SCAN can give a metal moments that are too large, or that the real one lacks, and can choose the wrong order."], "structure": {"cell": {"a": 3.986, "c": 18.806}, "sites": [["Sc", "4e", 0, 0, 0.1861], ["Fe", "2a", 0, 0, 0], ["Al", "8g", 0, 0.5, 0.0703], ["Si", "4e", 0, 0, 0.3322]], "relaxed_in": "r²SCAN", "starting_structure": "a calculated one, made by putting other elements into a structure from the Materials Project or the Crystallography Open Database and relaxing it with the learned potential PET-OMat"}, "values": {"is_altermagnet": false, "largest_spin_moment_within_a_sphere_μB": 1.11}, "ground_state": {"method": "r²SCAN", "program": "dft", "energy_above_hull_meV_per_atom": 31, "magnetic_order": "antiferromagnetic"}, "notes_on_the_results": {"notes": ["It isn't an altermagnet, since a translation takes one spin's atoms to the other's, which makes the two spins' bands the same at every k-point. None of the orders that were searched is one."]}}